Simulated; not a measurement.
{"formula": "Zn4MnTe5", "space_group": "P3m1", "property": "relaxed structure and formation energy", "method": {"name": "r²SCAN+rVV10", "program": "dft"}, "notes": ["A learned potential took the relaxation's first steps, and DFT finished it. No distortion of lower symmetry was looked for, except any that an order of spins or orbitals brings, so the crystal may be unstable against one.", "The values with spin–orbit coupling rest on a further run, with no atom moved and the spins started along c. All the others leave it out.", "The hull is built from a list of measured and predicted phases of these elements, in the same method. Most of those were relaxed by a learned potential and then loosely by DFT, which in a few left the potential's cell as it was.", "In our tests the cohesive energies of 22 transition metals missed by 0.4 eV per atom on average, and a compound carries its elements' errors in proportion.", "A label such as Zn1 counts that element's sites, in the structure's order.", "The formation energy is relative to hcp Zn, antiferromagnetic δ-Mn (lower in r²SCAN+rVV10 than its usual form) and trigonal Te.", "A non-collinear magnetic order, of which none was calculated, may be lower.", "Its gap is called direct or indirect in the zone of the magnetic cell, which is twice as large as the crystal's primitive cell and folds its bands.", "Without a U, the gap in r²SCAN+rVV10 of a compound with moments on an open d shell can be several times too narrow.", "With spin–orbit coupling a gap in r²SCAN+rVV10 is usually too narrow, so it needn't be nearer the real one than the gap without.", "r²SCAN+rVV10 can choose the wrong magnetic order, or give one to a crystal that really has none."], "caution": "Some of these results are doubtful; see the notes after them.", "values": {"formation_energy_eV_per_atom": -0.525, "energy_above_hull_meV_per_atom": 16, "cohesive_energy_eV_per_atom": 2.8, "band_gap_eV": 1.62, "gap_is_direct": false, "least_direct_gap_eV": 1.69, "density_g_per_cm3": 5.53, "volume_Å3_per_atom": 28.66, "magnetic_order": "antiferromagnetic", "kind_of_order_is_decided_in_this_method": true, "net_moment_μB_per_formula_unit": 0.0, "formation_energy_with_spin_orbit_eV_per_atom": -0.516, "band_gap_with_spin_orbit_eV": 1.47, "dimensions_of_bonding": 3, "is_polar": true, "nearest_neighbours_Å": {"Zn–Te": 2.64, "Mn–Te": 2.69}, "neighbours": {"Zn1, Zn2, Zn3, Zn4, Zn5, Zn6, Zn7 and Zn8": "4 Te at 2.64 Å [ZnTe₄ tetrahedron]", "Mn1 and Mn2": "4 Te at 2.69 to 2.72 Å [MnTe₄ tetrahedron, angles 106 to 113°]", "Te1, Te2, Te3, Te6, Te7 and Te8": "4 Zn at 2.64 Å", "Te4 and Te5": "1 Zn at 2.64 Å and 3 Mn at 2.69 Å", "Te9 and Te10": "3 Zn at 2.64 Å and 1 Mn at 2.72 Å"}, "lowest_mixture_of_other_formulas": [{"formula": "ZnTe", "space_group": "F-43m", "share_of_atoms": 0.8, "formation_energy_eV_per_atom": -0.534, "structure_is_from": "the Materials Project"}, {"formula": "MnTe", "space_group": "P4/nmm", "share_of_atoms": 0.2, "formation_energy_eV_per_atom": -0.568, "structure_is_from": "our own calculations"}], "energy_above_that_mixture_meV_per_atom": 16}, "structure": {"cell": {"a": 4.305, "c": 35.714}, "sites": [["Zn", "1a", 0, 0, 0], ["Zn", "1a", 0, 0, 0.1973], ["Zn", "1a", 0, 0, 0.3947], ["Zn", "1a", 0, 0, 0.5921], ["Zn", "1a", 0, 0, 0.7961], ["Zn", "1b", "1/3", "2/3", 0.0986], ["Zn", "1b", "1/3", "2/3", 0.296], ["Zn", "1b", "1/3", "2/3", 0.4934], ["Mn", "1b", "1/3", "2/3", 0.6933], ["Mn", "1b", "1/3", "2/3", 0.8972], ["Te", "1a", 0, 0, 0.1234], ["Te", "1a", 0, 0, 0.3208], ["Te", "1a", 0, 0, 0.5182], ["Te", "1a", 0, 0, 0.7222], ["Te", "1a", 0, 0, 0.9261], ["Te", "1b", "1/3", "2/3", 0.0246], ["Te", "1b", "1/3", "2/3", 0.2221], ["Te", "1b", "1/3", "2/3", 0.4195], ["Te", "1b", "1/3", "2/3", 0.6173], ["Te", "1b", "1/3", "2/3", 0.8212]], "relaxed_in": "r²SCAN+rVV10", "before_relaxation": {"source": "a calculated one from the Alexandria database", "space_group": "P3m1", "cell": {"a": 4.383, "c": 36.094}, "sites": [["Zn", "1a", 0, 0, 0], ["Zn", "1a", 0, 0, 0.1981], ["Zn", "1a", 0, 0, 0.3963], ["Zn", "1a", 0, 0, 0.5945], ["Zn", "1a", 0, 0, 0.7973], ["Zn", "1b", "1/3", "2/3", 0.099], ["Zn", "1b", "1/3", "2/3", 0.2972], ["Zn", "1b", "1/3", "2/3", 0.4954], ["Mn", "1b", "1/3", "2/3", 0.6953], ["Mn", "1b", "1/3", "2/3", 0.898], ["Te", "1a", 0, 0, 0.1238], ["Te", "1a", 0, 0, 0.322], ["Te", "1a", 0, 0, 0.5202], ["Te", "1a", 0, 0, 0.723], ["Te", "1a", 0, 0, 0.9257], ["Te", "1b", "1/3", "2/3", 0.0247], ["Te", "1b", "1/3", "2/3", 0.2229], ["Te", "1b", "1/3", "2/3", 0.421], ["Te", "1b", "1/3", "2/3", 0.6197], ["Te", "1b", "1/3", "2/3", 0.8224]]}}, "notes_on_the_results": {"notes": ["Through its 4 Te, each Zn shares corners with 6 to 12 Zn (Zn–Te–Zn 109 to 110°) and 0 to 6 Mn. Through its 4 Te, each Mn shares corners with 6 Zn and 6 Mn (Mn–Te–Mn 106°).", "The MnTe in the mixture lies 12 meV per atom below its usual form, which is in space group P6_3/mmc (COD 1537607).", "Another structure of this formula, one built by analogy with a form of Zn₄MnSe₅, in space group Cm, lies 5 meV per atom below the crystal, which counts as a tie, and has nearly the same volume.", "In its magnetic order, a distortion strains the crystal by up to 0.2% and shifts atoms by up to 0.01 Å, which is averaged out in the structure that is given.", "Its band edges weren't searched for again with spin–orbit coupling, so its gap with that may be too wide."], "on_the_method": {"known_error": "On compounds with a large volume per atom in our tests, it missed measured formation enthalpies by 0.06 eV per atom and volumes by 1.7% on average. Its competing phases and elements may have used any of our builds. Put on one zero, their energies agreed within 0.13 meV per atom in nine of ten, but about one magnetic run in fifty ended in another state."}}, "run_times": {"relaxation_and_ground_state": ["The learned potential PET-OMat, first guess at the structure, which DFT may not use (20 atoms): 7 s on 4 vCPUs (Intel Xeon).", "r²SCAN+rVV10 single point (20 atoms, 27 k-points, spin-polarised): 53 s on 4 vCPUs (Intel Xeon).", "r²SCAN+rVV10 single point, 15 runs (spin-polarised): from 8 s (20 atoms, 36 k-points, light settings) to 2.0 min (80 atoms, 12 k-points, light settings) on 16 vCPUs, summing to 9.9 min.", "r²SCAN+rVV10 relaxation, 2 runs (spin-polarised): 41 s (20 atoms, 49 k-points, 5 steps) and 65 s (40 atoms, 18 k-points, 4 steps) on 16 vCPUs.", "r²SCAN+rVV10 single point with band energies, 4 runs (40 atoms, spin-polarised): from 44 s (15 k-points, bands at 13 k-points) to 3.1 min (45 k-points, bands at 40 k-points) on 16 vCPUs, summing to 7.6 min.", "r²SCAN+rVV10+SOC single point with band energies (40 atoms, 15 k-points, bands at 13 k-points): 3.5 min on 16 vCPUs (Intel Xeon).", "Together these used 6.1 vCPU-hours."]}}